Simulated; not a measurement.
{"formula": "V3Se4", "space_group": "C2/m", "property": "relaxed structure and formation energy", "method": {"name": "r²SCAN", "program": "dft", "known_error": "On magnetic metals in our tests, it missed measured formation enthalpies by 0.08 eV per atom and volumes by 2% on average. Its competing phases and elements may have used any of our builds. Put on one zero, their energies agreed within 0.13 meV per atom in nine of ten, but about one magnetic run in fifty ended in another state."}, "notes": ["A learned potential took the relaxation's first steps, and DFT finished it. No distortion of lower symmetry was looked for, except any that an order of spins or orbitals brings, so the crystal may be unstable against one.", "The hull is built from a list of measured and predicted phases of these elements, in the same method. Most of those were relaxed by a learned potential and then loosely by DFT, which in a few left the potential's cell as it was.", "In our tests the cohesive energies of 22 transition metals missed by 0.4 eV per atom on average, and a compound carries its elements' errors in proportion.", "A label such as V1 counts that element's sites, in the structure's order.", "The formation energy is relative to bcc V and trigonal Se.", "r²SCAN can give a metal moments that are too large, or that the real one lacks, and can choose the wrong order.", "r²SCAN's large moments on V made several metals' volumes over 5% too large in our tests."], "caution": "Some of these results are doubtful; see the notes after them.", "structure": {"cell": {"a": 13.303, "b": 3.601, "c": 6.352, "beta": 116.88}, "sites": [["V", "2a", 0, 0, 0], ["V", "4i", 0.2571, 0, 0.2914], ["Se", "4i", 0.1146, 0, 0.4479], ["Se", "4i", 0.3647, 0, 0.0257]], "relaxed_in": "r²SCAN", "before_relaxation": {"source": "a measured one from the Crystallography Open Database", "space_group": "C2/m", "cell": {"a": 13.247, "b": 3.463, "c": 6.204, "beta": 116.19}, "sites": [["V", "2a", 0, 0, 0], ["V", "4i", 0.2558, 0, 0.307], ["Se", "4i", 0.109, 0, 0.4503], ["Se", "4i", 0.3614, 0, 0.0249]]}}, "values": {"formation_energy_eV_per_atom": -1.047, "energy_above_hull_meV_per_atom": 0, "cohesive_energy_eV_per_atom": 4.49, "band_gap_eV": 0.0, "states_at_fermi_level_per_eV_per_atom": 0.11, "unenhanced_sommerfeld_coefficient_mJ_per_K2_per_mol_of_atoms": 0.25, "density_g_per_cm3": 5.73, "volume_Å3_per_atom": 19.39, "magnetic_order": "antiferromagnetic", "kind_of_order_is_decided_in_this_method": true, "net_moment_μB_per_formula_unit": 0.0, "dimensions_of_bonding": 3, "is_polar": false, "nearest_neighbours_Å": {"V–Se": 2.51}, "neighbours": {"V1": "6 Se (2 at 2.55 and 4 at 2.60 Å) and 2 V at 3.07 Å [VSe₆ octahedron]", "V2": "6 Se at 2.51 to 2.66 Å and 3 V (1 at 3.07 and 2 at 3.28 Å) [VSe₆ octahedron, angles 81 to 99°]", "Se1": "4 V (1 at 2.51, 2 at 2.52 and 1 at 2.55 Å)", "Se2": "5 V (2 at 2.60, 2 at 2.64 and 1 at 2.66 Å)"}, "lowest_mixture_of_other_formulas": [{"formula": "V2Se3", "space_group": "P-1", "share_of_atoms": 0.714, "formation_energy_eV_per_atom": -0.999, "structure_is_by_analogy": true}, {"formula": "VSe", "space_group": "P6_3/mmc", "share_of_atoms": 0.286, "formation_energy_eV_per_atom": -1.059, "structure_is_from": "the Materials Project"}], "energy_above_that_mixture_meV_per_atom": -31}, "measured": ["Measured at an unlisted temperature: a = 13.247 Å, b = 3.463 Å, c = 6.204 Å and β = 116.19° (Kallel and Boller, Journal of the Less-Common Metals 102, 213, 1984; COD 1538612). The relaxed volume is 6.3% larger. In the measured cell, the relaxed fractional coordinates put every atom within 0.11 Å of its measured place. One V atom's 3 nearest V in the measured crystal lie at a mean of 3.03 Å, and in the relaxed one the same atoms lie at a mean of 3.21 Å. Either the calculation or the measurement may be at fault, since published coordinates are often much less sure than the cell.", "The measured magnetic order is antiferromagnetic (quoted by Kitaoka and Yasuoka, Journal of the Physical Society of Japan, 1980).", "A real order can be non-collinear, or repeat over a longer distance than any of the few arrangements that are calculated.", "Measured: volume 18.24 Å³/atom (diffraction)."], "notes_on_the_results": {"notes": ["The states at the Fermi level are averaged over about 0.1 eV. Its bands overlap so little that this average may be what gives it most of them, so they and the Sommerfeld coefficient are only rough.", "Its volume ends 6% larger than in the measured structure from which it began, which is beyond the usual error.", "Through its 6 Se, V1 shares faces with 2 V, edges with 2 V, and corners with 12 V (V–Se–V 128 to 129°). Through its 6 Se, V2 shares a face with 1 V, edges with 6 V, and corners with 6 V (V–Se–V 128 to 129°).", "Another structure of this formula, one built by analogy with a form of Nb₃Se₄, in space group P6_3/m, lies 53 meV per atom above the crystal.", "In its magnetic order, a distortion strains the crystal by up to 1.1% and shifts atoms by up to 0.04 Å, which is averaged out in the structure that is given. Before that averaging, V2 has 6 Se at 2.49 to 2.66 Å.", "It has no gap, as the valence and conduction bands overlap, by at least 0.08 eV.", "Its bands, in r²SCAN, touch or overlap only slightly, and that functional can close a real gap."]}, "run_times": {"relaxation_and_ground_state": ["r²SCAN single point, 2 runs (7 atoms): 8 s (80 k-points, spin-polarised) and 12 s (384 k-points, light settings) on 4 vCPUs (AMD EPYC).", "r²SCAN single point, 33 runs (spin-polarised): from 5 s (7 atoms, 384 k-points, light settings) to 42 s (14 atoms, 480 k-points) on 16 vCPUs (AMD EPYC), summing to 7.0 min.", "r²SCAN relaxation, 8 runs (spin-polarised): from 10 s (7 atoms, 288 k-points, 2 steps) to 40 s (14 atoms, 180 k-points, 7 steps) on 16 vCPUs (AMD EPYC), summing to 3.1 min.", "r²SCAN single point with band energies, 3 runs (14 atoms, 480 k-points, spin-polarised): from 37 s (bands at 30 k-points) to 86 s (bands at 484 k-points) on 16 vCPUs (AMD EPYC), summing to 2.7 min.", "Together these used 3.4 vCPU-hours."]}}